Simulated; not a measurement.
{"formula": "Sc2Ir2O7", "space_group": "Fd-3m", "property": "band gap", "method": {"name": "HSE06, without phonons or spin–orbit coupling", "program": "dft", "known_error": "In our one test on a magnet of a 4d or 5d metal HSE06's gap was about 2 eV wider than the measured one, and in 44 magnetic insulators of 3d metals it missed by 0.7 eV on average."}, "notes": ["The least direct gap is taken within one spin.", "HSE06's band edges were sought on its k-mesh, at points where the ground state's bands lie at or near their edges, and where its own levels pointed to a narrower gap. So a place that symmetry doesn't fix is usually taken from those bands, and is only rough.", "HSE06 with spin–orbit coupling isn't set up here for magnets.", "Spin–orbit coupling, which is left out, may change this gap.", "An atomic sphere holds only a third to three quarters of a 4d or 5d ion's spin.", "Coordinates of k are in the reciprocal axes of the conventional cell.", "The remaining notes are on the crystal's structure and ground state.", "Without a U, r²SCAN can turn an insulating oxide or halide with moments into a metal.", "The magnetic orders were compared without spin–orbit coupling, which is strong on Ir, and can change which is lowest.", "r²SCAN can give a metal moments that are too large, or that the real one lacks, and can choose the wrong order."], "caution": "Some of these results are doubtful; see the notes after them.", "values": {"band_gap_eV": 0.55, "gap_type": "indirect", "valence_top_at": "near k = (0.92, 0.42, 0.08)", "conduction_bottom_at": "Γ", "least_direct_gap_eV": 1.0, "least_direct_gap_at": "near k = (0.92, 0.42, 0.08)", "band_gap_with_spin_orbit_eV": null, "sizes_of_the_largest_moments_within_atomic_spheres_μB": {"Ir": 0.53}}, "structure": {"origin_choice": 2, "cell": {"a": 9.855}, "sites": [["Sc", "16c", 0, 0, 0], ["Ir", "16d", 0.5, 0.5, 0.5], ["O", "8a", 0.125, 0.125, 0.125], ["O", "48f", 0.4046, 0.125, 0.125]], "relaxed_in": "r²SCAN", "starting_structure": "a calculated one from the Alexandria database"}, "ground_state": {"method": "r²SCAN", "program": "dft", "energy_above_hull_meV_per_atom": 87, "band_gap_eV": 0.0, "band_gap_with_spin_orbit_eV": 0.0, "magnetic_order": "ferromagnetic"}, "notes_on_the_results": {"notes": ["Both edges belong to the minority spin.", "HSE06's state is the lower of two that were found with the d or f orbitals filled differently, by 15 meV per atom.", "HSE06 can hold up moments and open a false gap in a compound of a 4d or 5d metal that is really a metal, as many ruthenates and molybdates are.", "The structure was relaxed as a metal's, since r²SCAN leaves it no gap.", "The remaining notes are on the crystal's structure and ground state.", "The Ir ions lie on a symmetry axis and, by a rough count from the net moment, may have their d level partly filled, and no run started from a Jahn–Teller distortion that alternates from ion to ion. So r²SCAN could have missed a gap that needs such a distortion, or an order of the orbitals or charges.", "Spin–orbit coupling takes the ground state's density of states at the Fermi level from 0.23 to 0.36 per eV per atom."]}, "run_times": {"this_property": ["HSE06 single point with band energies, 2 runs (22 atoms, 4×4×4 k-mesh, bands at 3 k-points, spin-polarised): 1.9 to 6.5 min each on 16 vCPUs.", "PBEsol+U single point, 2 runs (22 atoms, 16 k-points, spin-polarised): 7 to 8 s each on 4 vCPUs.", "PBEsol+U search for the lowest filling of the orbitals (22 atoms, 16 k-points, spin-polarised, light settings): 6.7 min on 4 vCPUs (AMD EPYC 7R32).", "PBEsol+U single point, 2 runs (22 atoms, 16 k-points, spin-polarised): 4 to 6 s each on 4 vCPUs.", "HSE06 single point with band energies (22 atoms, 4×4×4 k-mesh, bands at 14 k-points, spin-polarised): 82 s on 16 vCPUs (AMD EPYC).", "Together these used 3.1 vCPU-hours."]}}